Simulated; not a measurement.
{"title": "Co-reactant's ligand exchange, on α-cristobalite SiO₂(101) with 4.9 single silanols per nm²: first Ni(dmamp)₂ binds at O–H and loses dmamp as Hdmamp; and in this step H₂O replaces the grafted group's dmamp with OH, releasing Hdmamp", "sort": "co-reactant's ligand exchange", "process": "Steps of this sort occur in a co-reactant's half-cycle of atomic layer deposition. These molecules and this surface are one of many combinations that were calculated for comparison, and need not be a working process.", "equation": "O–Ni(dmamp)* + H₂O → O–Ni(OH)* + Hdmamp", "notation": "A star marks what is bound to the surface. The atoms before a grafted atom count the surface's hydrogens that its ligands have taken, and it may be bonded to more. dmamp is 1-dimethylamino-2-methyl-2-propoxo.", "surface": "α-cristobalite SiO₂(101) with 4.9 single silanols per nm², carrying the product of O–H* + Ni(dmamp)₂ → O–Ni(dmamp)* + Hdmamp. Its Ni atom is bonded to one O and one OH of the face's own", "molecules": ["Ni(dmamp)₂, bis(1-dimethylamino-2-methyl-2-propoxo)nickel", "H₂O, water", "Hdmamp, 1-dimethylamino-2-methyl-2-propanol"], "series": [{"series": "on α-cristobalite SiO₂(101) with 4.9 single silanols per nm²: first M(dmamp)₂ binds at O–H and loses dmamp as Hdmamp; and in this step H₂O replaces the grafted group's dmamp with OH, releasing Hdmamp", "what_changes": "the central atom M", "here": "Ni"}, {"series": "on α-cristobalite SiO₂(101) with 4.9 single silanols per nm²: first NiL₂ binds at O–H and loses L as HL; and in this step H₂O replaces the grafted group's L with OH, releasing HL", "what_changes": "the ligand L", "here": "dmamp"}], "method": {"slab": "The slab was cut from the bulk crystal, with two sheets of tetrahedra. Its lowest layers are held at the bulk's places, and their cut bonds are capped with H. Its top was annealed with the learned potential PET-MAD-S 1.6, and r²SCAN+rVV10 then chose among several forms. The cell has r²SCAN+rVV10's own lattice constants. For this record DFT relaxed all but the 40 held atoms of the slab's 134 (NiSi₃₂C₆H₂₉NO₆₅), in a periodic cell of 12.86 by 12.86 Å at 99° (1.63 nm²) that is 27.5 Å high.", "dft": "Plane-wave PAW DFT in our DFT code, with a cutoff of 540 eV (around which the plane waves fade out), the Γ point alone, Gaussian smearing of 0.01 eV and a dipole correction. Each gas is one molecule in a box, at the same cutoff. Structures were converged on r²SCAN+rVV10's own forces, to 0.03 eV/Å unless a doubt says otherwise, by our optimiser, in which a learned potential only chooses the next point. Each energy is then a single point with a search for lower electronic states, magnetic ones included. The values in HSE06-D3(BJ), rev-vdW-DF2, RPBE and ωB97M-V are such single points on r²SCAN+rVV10's structures, and not those methods' own minima or saddles. RPBE has no dispersion term, so can put a state that dispersion binds, as it does a large adsorbed molecule, far too high.", "search": "Paths were searched with the potential PET-MAD (PET-MAD-S 1.6, learned from r²SCAN without spin), with D3(BJ) added. From 4 choices of reacting atoms it relaxed 267 poses with the bonds half made, tried to climb from 33 of them to saddles, and drove the bonds from 20 other starts, and found 26 paths, repeats included. The choices were of these sorts: at the grafted Ni, with the molecule's hydrogen going straight to the dmamp; at the grafted Ni, with the molecule's proton passed on by an OH bonded to one Si; at the grafted Ni, with the molecule's proton passed on by an OH bonded to one Ni and one Si. A second learned potential made 180 further searches for saddles and relaxed 200 poses of the adsorbed gas. 4 of the lowest paths were then tried in DFT. The record gives one that runs downhill from the gas if there is one, and otherwise the lowest, preferring those without side reactions. Each saddle has a negative curvature in DFT, and was followed down on both sides. A lower path, or another reaction altogether, may exist. Any barrier between the gas and the path's start wasn't searched for in DFT.", "zero_point_terms": "They are harmonic, from the vibrations of 12 atoms at and around the reacting bonds, with all the others held. Each is for r²SCAN+rVV10's own states, and needn't suit a method whose value is between others. None is given for a value whose free molecule isn't wholly among those atoms.", "warnings": "The optimiser's points go through the program's interface for dynamics, which can warn of a trajectory's energy whenever the search jumps to an unrelated structure. A real change of electronic state at a given structure shows against its single point, and is then listed as a doubt."}, "known_errors": ["This sort of step missed our check against measurements. Against 4 measured apparent activation energies, of silanes with silica's OH and of water with Al–CH₃, with zero-point terms added, r²SCAN+rVV10 was off by 0.27 eV on average (31% of their mean size), and too low in 2. On the same structures the error was 0.26 eV (30%) in HSE06-D3(BJ), 0.28 eV (33%) in rev-vdW-DF2, 0.48 eV (56%) in RPBE. Of 5 differences over 0.3 eV between those cases, r²SCAN+rVV10 had the right sign in 3, and was off by 0.45 eV (55%) on average. One reference was measured in supercritical CO₂, and one is our slope through two measured rates. No barrier of a metal precursor, or on a nitride, was checked. As a rough test of energies, one molecule's ligand exchanges in r²SCAN+rVV10 released this share of a whole cycle's measured heat, which includes the film's condensation: 72% for Al₂O₃.", "In 97 random steps of this kind, searched with one potential, a second search with twice the tries found a path more than 0.1 eV lower, or one with no barrier, in 16, where barriers averaged 0.9 eV. Three slower ones hadn't ended, and neither search can find a mechanism that wasn't among its routes.", "On our structures, mostly of non-metals, VASP's single points repeated 133 of r²SCAN+rVV10's barriers to 0.008 eV on average (1% of their mean size), and 159 reaction energies to 0.012 eV (1%). A finer k-mesh moved such values by under 0.01 eV on average (under 1%), and by 0.17 eV at most.", "Energies are electronic ones, extrapolated to no smearing, with no zero-point, thermal or entropy terms and no spin–orbit coupling. They hold for this slab and coverage, and the slab's size wasn't varied for this case."], "doubts": ["Some of these results are doubtful; see the notes after them."], "reacting_bonds": {"site_and_mechanism": "at the grafted Ni, with the molecule's hydrogen going straight to the dmamp", "bonds_to_form": ["H136–O113", "Ni112–O135"], "bonds_to_break": ["O135–H136"], "bonds_free_to_break_or_stay": ["Ni112–O113", "Ni112–N118"]}, "outcome": "One saddle was found on the path. The path's largest rise is from the adsorbed complex to the products apart.", "values": [{"quantity": "barrier"}, {"quantity": "saddle's energy from the gas"}, {"quantity": "reverse barrier"}, {"quantity": "largest rise", "definition": "Each method's own largest rise from one state to a later one, between the reactants and the products, among the states that it calculated. In r²SCAN+rVV10 it's from the adsorbed complex to the products apart.", "eV": {"r²SCAN+rVV10": 2.12, "HSE06-D3(BJ)": 1.98, "rev-vdW-DF2": 1.88, "RPBE": 0.63, "ωB97M-V": 1.98}, "agreement": "The slab's 4 methods with dispersion span 0.24 eV, or 11% of r²SCAN+rVV10's value."}, {"quantity": "adsorption energy", "definition": "The energy of the adsorbed complex less that of the reactants apart. It's negative where the gas binds, before it reacts. Only places near the reacting sites were searched.", "eV": {"r²SCAN+rVV10": -0.6, "HSE06-D3(BJ)": -0.51, "rev-vdW-DF2": -0.48, "RPBE": -0.02, "ωB97M-V": -0.5}, "agreement": "The slab's 4 methods with dispersion agree on the sign, and span 0.12 eV, or 20% of r²SCAN+rVV10's value.", "zero_point_term_to_add_eV": {"r²SCAN+rVV10": 0.13}}, {"quantity": "reaction energy", "definition": "The energy of the products apart less that of the reactants apart. It's negative where the step releases energy. The surface after was relaxed from this path's end, and may not be in its lowest form.", "eV": {"r²SCAN+rVV10": 1.52, "HSE06-D3(BJ)": 1.47, "rev-vdW-DF2": 1.33, "RPBE": 0.61, "ωB97M-V": 1.48}, "agreement": "The slab's 4 methods with dispersion agree on the sign, and span 0.19 eV, or 12% of r²SCAN+rVV10's value. RPBE, without dispersion, has the same sign as r²SCAN+rVV10."}, {"quantity": "reaction energy to the lowest product found", "definition": "The same equation's energy, to the lowest product of a separate search over sites and conformers, which a learned potential proposed and DFT relaxed. No path to that product was calculated. This case's series take this value. Its route or site, before it relaxed: at the grafted Ni, with the molecule's hydrogen going straight to the dmamp. In it Ni112 is bonded to O98, O135 and O105; O135 is bonded to H137 and Ni112.", "eV": {"r²SCAN+rVV10": 1.25, "HSE06-D3(BJ)": 1.2, "rev-vdW-DF2": 1.04, "RPBE": 0.36, "ωB97M-V": 1.21}, "agreement": "The slab's 4 methods with dispersion agree on the sign, and span 0.21 eV, or 17% of r²SCAN+rVV10's value. RPBE, without dispersion, has the same sign as r²SCAN+rVV10."}, {"quantity": "reaction energy before anything leaves", "definition": "The energy of the path's end less that of the reactants apart.", "eV": {"r²SCAN+rVV10": -0.08, "HSE06-D3(BJ)": 0.16, "rev-vdW-DF2": -0.54, "RPBE": 0.14, "ωB97M-V": 0.02}, "agreement": "The slab's 4 methods with dispersion disagree on the sign, and span 0.70 eV. RPBE, without dispersion, has the opposite sign to r²SCAN+rVV10.", "zero_point_term_to_add_eV": {"r²SCAN+rVV10": 0.15}}, {"quantity": "desorption energy of what leaves", "definition": "The energy of the products apart less that of the path's end. It includes the surface's relaxation afterwards, and no barrier to it was searched for.", "eV": {"r²SCAN+rVV10": 1.6, "HSE06-D3(BJ)": 1.31, "rev-vdW-DF2": 1.88, "RPBE": 0.48, "ωB97M-V": 1.46}, "agreement": "The slab's 4 methods with dispersion agree on the sign, and span 0.57 eV, or 36% of r²SCAN+rVV10's value. RPBE, without dispersion, has the same sign as r²SCAN+rVV10."}], "notes": ["HSE06-D3(BJ)'s values are less sure, since the program warned of the path's end and the adsorbed complex (dispersion reference change)."], "states": {"about": "All of these are r²SCAN+rVV10's, unless a key names another method. An atom's number is its place in the cell, and a bonded neighbour is any atom within about 1.3 times the sum of the covalent radii, which at a saddle can be a mere contact. Energies count from the surface before the step, with any arriving gas far away. An imaginary wavenumber is from DFT's curvature along a direction that the optimiser's model gave, so its size is a lower limit. Stiff vibrations are the harmonic ones above 1300 cm⁻¹, of the atoms around the reacting bonds alone. Atoms' moments are Hirshfeld's. A slab's gap and edges are those of the whole thin slab at its k-points, surface states and underside included, so they aren't the material's own. Where a molecule has no bound empty level, its LUMO is a state of its box. The dipole is the whole cell's, and is positive where its positive end is on top.", "in_order": [{"state": "the surface before the step", "is": "a minimum", "lengths_Å": {"Ni112–O113": 1.93, "Ni112–N118": 2.04}, "bonded_neighbours_Å": {"Ni112": "O98 1.82, O113 1.93, O105 2.09, N118 2.04", "O113": "C114 1.42, Ni112 1.93", "N118": "C119 1.48, C120 1.48, C117 1.49, Ni112 2.04"}, "bader_charges_e": {"Ni112": 1.23, "O113": -1.19, "N118": -1.04}, "moments_muB": {"cell": 2.0, "Ni112": 1.65}, "gap_eV": {"r²SCAN+rVV10": 2.33, "HSE06-D3(BJ)": 4.74}, "band_edges_from_the_vacuum_eV": {"r²SCAN+rVV10": {"highest_filled": -5.31, "lowest_empty": -2.98}, "HSE06-D3(BJ)": {"highest_filled": -6.58, "lowest_empty": -1.83}}, "dipole_e_Å": 0.82}, {"state": "the arriving gas", "is": "a molecule of H₂O", "lengths_Å": {"O135–H136": 0.96}, "stiff_vibrations_per_cm": [1642, 3811, 3913], "bonded_neighbours_Å": {"O135": "H136 0.96, H137 0.96", "H136": "O135 0.96"}, "bader_charges_e": {"O135": -1.13, "H136": 0.57}, "homo_lumo_gap_eV": {"r²SCAN+rVV10": 7.22, "HSE06-D3(BJ)": 7.97}}, {"state": "the adsorbed complex", "is": "a minimum off the path, the lowest that was found with the gas whole, which may lie at another site", "energy_eV": -0.6, "lengths_Å": {"O135–H136": 0.99, "H136–O100": 1.76, "O135–H111": 1.82}, "stiff_vibrations_per_cm": [1658, 3323, 3701], "bonded_neighbours_Å": {"O100": "H103 1.06, Si76 1.61", "H111": "O107 0.98", "O135": "H137 0.97, H136 0.99", "H136": "O135 0.99"}, "bader_charges_e": {"O100": -1.53, "H111": 0.64, "O135": -1.21, "H136": 0.63, "sum over the atoms from the gas": 0.01}, "moments_muB": {"cell": 2.0, "Ni112": 1.66}, "gap_eV": {"r²SCAN+rVV10": 2.26, "HSE06-D3(BJ)": 4.61}, "dipole_e_Å": 0.64}, {"state": "the path's start", "is": "a minimum", "energy_eV": -0.31, "lengths_Å": {"H136–O113": 1.9, "Ni112–O135": 1.96, "O135–H136": 0.98, "Ni112–O113": 1.81, "Ni112–N118": 1.92}, "other_bonds_since_the_reactants": "O105–Ni112 parted"}, {"state": "the saddle", "is": "a saddle", "energy_eV": 0.12, "lengths_Å": {"H136–O113": 1.16, "Ni112–O135": 1.9, "O135–H136": 1.29, "Ni112–O113": 1.86, "Ni112–N118": 1.91}, "angles_deg": {"O135–H136–O113": 134, "Ni112–O113–H136": 75, "H136–O135–Ni112": 71, "O113–Ni112–O135": 74, "N118–Ni112–O135": 158}, "imaginary_wavenumber_per_cm": 959, "stiff_vibrations_per_cm": [1833, 3580], "bonded_neighbours_Å": {"Ni112": "O98 1.84, O113 1.86, O135 1.90, N118 1.91", "O113": "H136 1.16, C114 1.44, Ni112 1.86", "N118": "C120 1.48, C119 1.48, C117 1.49, Ni112 1.91", "O135": "H137 0.97, Ni112 1.90", "H136": "O113 1.16"}, "bader_charges_e": {"Ni112": 1.03, "O113": -1.12, "N118": -1.0, "O135": -1.22, "H136": 0.63}, "gap_eV": {"r²SCAN+rVV10": 2.25, "HSE06-D3(BJ)": 5.15}, "dipole_e_Å": 0.99, "other_bonds_since_the_reactants": "O105–Ni112 parted"}, {"state": "the path's end", "is": "a minimum", "energy_eV": -0.08, "lengths_Å": {"H136–O113": 0.97, "Ni112–O135": 1.82, "O135–H136": 2.05, "Ni112–O113": 1.9, "Ni112–N118": 1.95}, "stiff_vibrations_per_cm": [3636, 3664], "bonded_neighbours_Å": {"Ni112": "O135 1.82, O98 1.85, O113 1.90, N118 1.95", "O113": "H136 0.97, C114 1.46, Ni112 1.90", "N118": "C120 1.48, C119 1.48, C117 1.48, Ni112 1.95", "O135": "H137 0.97, Ni112 1.82", "H136": "O113 0.97"}, "bader_charges_e": {"Ni112": 1.05, "O113": -1.1, "N118": -1.02, "O135": -1.2, "H136": 0.63}, "gap_eV": {"r²SCAN+rVV10": 2.21, "HSE06-D3(BJ)": 4.86}, "dipole_e_Å": 1.21, "other_bonds_since_the_reactants": "O105–Ni112 parted"}, {"state": "the surface after the step", "is": "a minimum", "lengths_Å": {"Ni112–O135": 1.79}, "stiff_vibrations_per_cm": [3792], "bonded_neighbours_Å": {"Ni112": "O135 1.79, O98 1.81, O105 2.09", "O135": "H137 0.96, Ni112 1.79"}, "bader_charges_e": {"Ni112": 1.24, "O135": -1.13}, "moments_muB": {"cell": 2.0, "Ni112": 1.66, "O135": 0.16}, "gap_eV": {"r²SCAN+rVV10": 2.13, "HSE06-D3(BJ)": 4.64}, "band_edges_from_the_vacuum_eV": {"r²SCAN+rVV10": {"highest_filled": -6.9, "lowest_empty": -4.77}, "HSE06-D3(BJ)": {"highest_filled": -8.25, "lowest_empty": -3.61}}, "dipole_e_Å": 0.05}, {"state": "the leaving gas", "is": "a molecule of C₆H₁₅NO", "lengths_Å": {"H136–O113": 0.97}, "stiff_vibrations_per_cm": [1367, 3672], "bonded_neighbours_Å": {"O113": "H136 0.97, C114 1.43", "N118": "C120 1.45, C119 1.45, C117 1.47", "H136": "O113 0.97"}, "bader_charges_e": {"O113": -1.12, "N118": -1.05, "H136": 0.56}, "homo_lumo_gap_eV": {"r²SCAN+rVV10": 5.17, "HSE06-D3(BJ)": 5.58}}]}, "structures": {"about": "Positions in Å of the reacting groups and the atoms that hold them, with the vacuum along +z. The slab is periodic in its plane, so two bonded atoms may be printed a cell apart. The minima and saddles are r²SCAN+rVV10's.", "the path's start": "O98 1.33 11.16 13.95; Ni112 0.24 11.21 15.47; O113 -0.57 11.53 17.06; C114 -1.05 10.38 17.72; C115 -1.03 10.64 19.23; C116 -2.49 10.10 17.29; C117 -0.05 9.27 17.39; N118 0.38 9.35 15.96; C119 -0.52 8.55 15.10; C120 1.75 8.81 15.83; H121 -0.01 10.89 19.55; H122 -1.68 11.48 19.46; H123 -1.38 9.77 19.78; H124 -3.15 10.87 17.70; H125 -2.61 10.14 16.20; H126 -2.84 9.12 17.64; H127 0.84 9.46 17.99; H128 -0.42 8.26 17.61; H129 -0.44 7.49 15.37; H130 -1.55 8.87 15.22; H131 -0.24 8.67 14.06; H132 2.05 8.84 14.78; H133 2.43 9.43 16.41; H134 1.78 7.78 16.19; O135 -0.32 13.07 15.20; H136 -0.54 13.19 16.14; H137 0.38 13.72 14.92", "the path's end": "O98 1.34 11.16 14.00; Ni112 -0.07 11.19 15.18; O113 -1.62 11.17 16.28; C114 -1.53 10.33 17.48; C115 -1.29 11.22 18.69; C116 -2.84 9.57 17.61; C117 -0.30 9.43 17.24; N118 0.09 9.35 15.81; C119 -0.85 8.51 15.03; C120 1.45 8.76 15.73; H121 -0.41 11.85 18.53; H122 -2.16 11.86 18.87; H123 -1.13 10.61 19.58; H124 -3.66 10.28 17.73; H125 -3.05 8.97 16.73; H126 -2.81 8.92 18.48; H127 0.55 9.85 17.77; H128 -0.48 8.42 17.63; H129 -0.86 7.49 15.42; H130 -1.85 8.94 15.07; H131 -0.52 8.50 14.00; H132 1.74 8.68 14.70; H133 2.15 9.41 16.25; H134 1.45 7.77 16.19; O135 -0.47 12.96 15.06; H136 -1.69 12.12 16.49; H137 0.29 13.48 14.77"}, "notes_on_the_results": {"doubts": ["Another proposed path, which might be lower, came to nothing in DFT. Its hardest step came after the ligand was freed.", "The total spin changes between the reactants apart and the path's start. The crossing between the spin states wasn't calculated, and may lie higher or slow the step.", "The total spin changes between the path's end and the products apart. The crossing between the spin states wasn't calculated, and may lie higher or slow the step."]}, "run_times": ["search for the lowest product with the learned potential PET-MAD and D3(BJ), 2 runs (137 to 157 atoms): 814 to 1,194 s each on 16 vCPUs (AMD EPYC, Intel Xeon).", "first guesses at the step's saddles with the learned potential PET-MAD and D3(BJ), 2 runs (137 to 157 atoms): 601 to 797 s each on 16 vCPUs (AMD EPYC, Intel Xeon).", "relaxations with a learned potential, and not DFT, 3 runs (114 to 137 atoms): 33 to 42 s each on one shared H100.", "checks of the proposed structures with the learned potential PET-MAD and D3(BJ), 3 runs (137 to 157 atoms): 223 to 562 s each on 8 vCPUs (AMD EPYC, Intel Xeon).", "r²SCAN+rVV10 relaxation in our DFT code, with the learned potential PET-MAD choosing the steps, 25 runs (112 to 137 atoms): 32 to 1,170 s each on 16 vCPUs (AMD EPYC, Intel Xeon).", "r²SCAN+rVV10 single point in our DFT code, with a search for lower electronic states, 27 runs (112 to 137 atoms): 43 to 1,456 s each on 16 vCPUs (AMD EPYC, AMD EPYC 9755, Intel Xeon, Intel Xeon 6975P-C, Intel Xeon Platinum 8375C).", "r²SCAN+rVV10 relaxation of a molecule in our DFT code, with the learned potential PET-MAD choosing the steps (45 atoms): 67 s on 16 vCPUs (Intel Xeon).", "r²SCAN+rVV10 single point of a molecule in our DFT code, with a search for lower electronic states (45 atoms): 274 s on 16 vCPUs (Intel Xeon).", "search for the step's paths with the learned potential PET-MAD and D3(BJ) (137 atoms): 6,505 s on 16 vCPUs (Intel Xeon).", "searches for saddles and their ends with a learned potential, and not DFT, 3 runs (137 atoms): 42 to 718 s each on one shared H100.", "turning groups about their bonds, with no energies: 3 s on 4 vCPUs (AMD EPYC).", "r²SCAN+rVV10 relaxation of a molecule in our DFT code, with the learned potential PET-MAD choosing the steps, 3 runs (3 to 23 atoms): 12 to 155 s each on 8 vCPUs (AMD EPYC, Intel Xeon).", "r²SCAN+rVV10 single point of a molecule in our DFT code, with a search for lower electronic states, 3 runs (3 to 23 atoms): 15 to 174 s each on 8 vCPUs (AMD EPYC, Intel Xeon).", "r²SCAN+rVV10 search for saddles and their ends in our DFT code, with the learned potential PET-MAD choosing the steps (137 atoms): 12,904 s on 16 vCPUs (Intel Xeon).", "rev-vdW-DF2 single point in our DFT code, with a search for lower electronic states, 2 runs (114 to 134 atoms): 64 to 112 s each on 16 vCPUs (AMD EPYC, Intel Xeon).", "RPBE single point in our DFT code, with a search for lower electronic states, 2 runs (114 to 134 atoms): 82 to 83 s each on 16 vCPUs (Intel Xeon).", "HSE06-D3(BJ) single point in our DFT code, with a search for lower electronic states, 2 runs (114 to 134 atoms): 24 to 27 s each on one H100.", "ωB97M-V single point in our DFT code, with a search for lower electronic states, 2 runs (114 to 134 atoms): 55 to 63 s each on one H100.", "rev-vdW-DF2 single point of a molecule in our DFT code, with a search for lower electronic states, 2 runs (3 to 23 atoms): 11 to 52 s each on 8 vCPUs (AMD EPYC, Intel Xeon).", "RPBE single point of a molecule in our DFT code, with a search for lower electronic states, 2 runs (3 to 23 atoms): 6 to 35 s each on 8 vCPUs (AMD EPYC, Intel Xeon).", "HSE06-D3(BJ) single point of a molecule in our DFT code, with a search for lower electronic states (3 atoms): 12 s on 8 vCPUs (AMD EPYC).", "ωB97M-V single point of a molecule in our DFT code, with a search for lower electronic states (3 atoms): 34 s on 8 vCPUs (AMD EPYC).", "HSE06-D3(BJ) single point of a molecule in our DFT code, with a search for lower electronic states (23 atoms): 11 s on one H100.", "ωB97M-V single point of a molecule in our DFT code, with a search for lower electronic states (23 atoms): 18 s on one H100.", "rev-vdW-DF2 single points on 4 structures in our DFT code, with a search for lower electronic states (137 atoms): 451 s on 16 vCPUs (Intel Xeon).", "RPBE single points on 4 structures in our DFT code, with a search for lower electronic states (137 atoms): 273 s on 16 vCPUs (AMD EPYC).", "HSE06-D3(BJ) single points on 4 structures in our DFT code, with a search for lower electronic states (137 atoms): 5,364 s on 16 vCPUs (Intel Xeon).", "a run of our DFT code that needed more memory (137 atoms): 12,113 s on 16 vCPUs (Intel Xeon).", "ωB97M-V single points on 4 structures in our DFT code, with a search for lower electronic states (137 atoms): 344 s on one H100.", "r²SCAN+rVV10 force constants by finite differences in our DFT code, 5 runs (114 to 137 atoms): 1,065 to 6,264 s each on 16 vCPUs (Intel Xeon, Intel Xeon 6975P-C).", "r²SCAN+rVV10 force constants by finite differences in our DFT code, 2 runs (3 to 23 atoms): 35 to 457 s each on 8 vCPUs (AMD EPYC, Intel Xeon)."]}